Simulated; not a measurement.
{"formula": "BaTiO3", "space_group": "P2_1/m", "property": "orbital make-up of the electronic states", "method": {"name": "r²SCAN, with Löwdin's projections of the states", "program": "our DFT code", "known_error": "In our tests on 61 crystals, our DFT code and VASP agreed within 0.05 eV on a centre and 1 point on a share nine times in ten, but another choice of orbitals often changes a share by 10 to 60% of itself, and typically moves a centre by 0.1 eV, or by 0.3 for an early metal's d and 0.7 for a metal's p."}, "notes": ["Our DFT code projects the states on free atoms' orbitals, made orthogonal by Löwdin's method, and our own script averages over energy, so counts and shares are approximate.", "A shell's centre is the mean energy of the middle 80% of its filled states, over all its element's atoms, and its marks are the means around their 10% and 90% points. Its count includes its share of the bonds, so a formally empty shell has one too.", "What a shell has below the lowest energy that is counted, as in the 2s bands of N, O and F, is left out, so its count can be short.", "Energies are from the valence-band top, and states are counted down to −12 eV, or −17 for Ba 5p. A shell may have gaps between its marks, so its centre is a mean and needn't be a level. Weight in a distant band can pull a mark far out, and the centre too.", "The shares of the highest filled and the lowest empty state are means over any states that are degenerate with them. Those within 0.3 eV can differ, since a flatter band nearby can outweigh that state.", "The rest of the states lies in shells that aren't named, such as most elements' outer s, or in no orbital, as between the atoms. Most metals' empty p shells aren't projected on, so their neighbours' counts and shares take in part of that weight.", "The empty d shell of Ba is projected on for the shares, and not for the counts.", "The d shell of Ba is wide enough to take in part of the neighbours' states, so its weight in the filled states can be too high.", "These states are calculated without spin–orbit coupling, which would split Ba 5p.", "The remaining notes are on the crystal's structure and ground state.", "The crystal lies 74 meV per atom above another structure of this formula, a measured one (COD 9016624) in space group R3m.", "In a wide-gap oxide of Ti, V, Nb, Ta, Mo or W, the gap in r²SCAN is typically 0 to 15% below the measured edge of absorption, by our tests."], "structure": {"cell": {"a": 5.666, "b": 5.338, "c": 6.727, "beta": 109.06}, "sites": [["Ba", "2e", 0.0494, 0.25, 0.252], ["Ti", "2e", 0.4199, 0.25, 0.9082], ["O", "2e", 0.183, 0.25, 0.6616], ["O", "4f", 0.3151, 0.5022, 0.0636]], "relaxed_in": "r²SCAN", "starting_structure": "a calculated one from the Alexandria database"}, "values": {"filled_shells": {"Ba 5p": {"electrons_per_atom": 5.9, "centre_eV": -10.27, "lower_mark_eV": -10.5, "upper_mark_eV": -9.5}, "Ti 3d": {"electrons_per_atom": 2.1, "centre_eV": -2.29, "lower_mark_eV": -3.1, "upper_mark_eV": -1.2}, "O 2p": {"electrons_per_atom": 5.1, "centre_eV": -1.56, "lower_mark_eV": -2.9, "upper_mark_eV": -0.3}}, "shares_within_0.3_eV_of_the_valence_band_top_percent": {"O 2p": 94, "Ba 5d": 2, "Ti 3d": 1, "the rest": 3}, "shares_within_0.3_eV_of_the_conduction_band_bottom_percent": {"Ti 3d": 80, "O 2p": 13, "Ba 5d": 3, "the rest": 5}, "shares_of_the_highest_filled_state_percent": {"O 2p": 96, "Ti 3d": 1, "Ba 5d": 1, "the rest": 2}, "shares_of_the_lowest_empty_state_percent": {"Ti 3d": 77, "O 2p": 11, "Ba 5d": 6, "the rest": 5}}, "ground_state": {"method": "r²SCAN", "program": "our DFT code", "energy_above_hull_meV_per_atom": 74, "magnetic_order": "none"}, "notes_on_the_results": {"notes": ["The highest energy at which Ba 5p holds most of the states is −10.08 eV, and the next band begins 6.65 eV above that."]}, "run_times": {"this_property": ["Our DFT code, r²SCAN single point with density of states, 2 runs (10 atoms, 100 k-points, 1,089-point k-mesh for the density of states): 17 to 22 s each on 16 vCPUs (AMD EPYC).", "Of these, the runs added for the analysis of the shells (methods run: r²SCAN) used 4.5 vCPU-minutes.", "Of these, the runs added for the analysis of the band edges (methods run: r²SCAN) used 5.9 vCPU-minutes.", "A calculation may also rest on runs that weren't added for it."]}}